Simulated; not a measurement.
{"formula": "Ag6In5Ga", "space_group": "Immm", "property": "plasma frequency and Fermi velocity", "method": {"name": "r²SCAN", "program": "The DFT code and BoltzTraP2 26.3.1", "known_error": "In our tests on 28 metals, its plasma frequencies missed the measured ones by 13% in the median and were mostly too high, most of all in the magnets Fe and FeSn, at 1.7 and 2.6 times the measured."}, "notes": ["BoltzTraP2 interpolated the bands from 7244 irreducible k-points. The sums over the Fermi surface are at 300 K, without spin–orbit coupling. The plasma frequency is Drude's, unscreened. All electrons are taken to have one mean free path λ, which isn't calculated. Correlations that make electrons heavier are left out."], "values": {"plasma_frequency_eV": 8.08, "rms_fermi_velocity_1e5_m_per_s": 12.7, "resistivity_times_mean_free_path_1e-16_ohm_m2": 10.0, "lowest_plasma_frequency_eV": 7.37, "highest_plasma_frequency_eV": 8.54, "resistivity_times_mean_free_path_along_best_axis_1e-16_ohm_m2": 8.95, "resistivity_times_mean_free_path_along_worst_axis_1e-16_ohm_m2": 11.9}, "structure": {"cell": {"a": 4.298, "b": 8.619, "c": 12.885}, "sites": [["Ag", "4g", 0, 0.2468, 0], ["Ag", "8l", 0, 0.25, 0.3353], ["In", "2b", 0, 0.5, 0.5], ["In", "4i", 0, 0, 0.1714], ["In", "4j", 0.5, 0, 0.3431], ["Ga", "2c", 0.5, 0.5, 0]], "relaxed_in": "r²SCAN", "starting_structure": "a calculated one from the Alexandria database"}, "ground_state": {"method": "r²SCAN", "program": "dft", "energy_above_hull_meV_per_atom": 81, "magnetic_order": "none"}, "notes_on_the_results": {"notes": ["The plasma frequency is 8.54 eV along a, 8.28 along c and 7.37 along b, with a root mean square of 8.08. On their own k-mesh, these sums have 0.31 states per eV and atom at the Fermi level.", "The resistivity times λ is 8.95 × 10⁻¹⁶ Ω m² along a, 9.63 along c and 11.9 along b, with a harmonic mean of 10.0."]}, "run_times": {"this_property": ["r²SCAN single point with band energies, 21 runs (12 atoms, 189 k-points): from 6 s (bands at 64 k-points) to 57 s (bands at 906 k-points) on 16 vCPUs, summing to 11 min.", "BoltzTraP2, band interpolation and Boltzmann transport, 5 runs (12 atoms): from 18 s (8 bands, 64 irreducible k-points) to 69 s (8 bands, 2,493 irreducible k-points) on 4 vCPUs (AMD EPYC), summing to 2.5 min.", "BoltzTraP2, band interpolation and Boltzmann transport (12 atoms, 8 bands, 7,244 irreducible k-points): 2.8 min on 32 vCPUs (AMD EPYC).", "Together these used 4.7 vCPU-hours."]}}